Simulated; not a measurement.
{"formula": "BaSc2Te4", "space_group": "Pnma", "property": "point defect", "of": {"defect": "F on Te's site", "site": ["Te", "4c", 0.0882, 0.25, 0.5738]}, "method": {"name": "r²SCAN+rVV10 supercell at one k-point, searched from several starting structures in PBEsol, corrected for its size, and set against HSE06's band edges", "program": "VASP 6.6.1, with our DFT code for the band edges and the permittivity, and pydefect 0.10.1 for the correction"}, "notes": ["Charges from +1 to −1 were calculated, in a supercell of 84 atoms whose images lie 12.9 Å apart. There, at one mean-value k-point, away from Γ, VASP relaxed twelve defect structures with PBEsol, and then, with r²SCAN+rVV10, the best at each charge that the defect held. A relaxation stops, often at its first step in the second functional, once it is predicted to gain under 4 meV more in the first or 8 meV in the second, and that gain is counted. One that runs out of steps may have up to 50 meV left. The size correction (after Kumagai and Oba) uses a static permittivity of 16 to 20 by axis. Of three sites it is on the one that is lowest at a charge of +1, by 0.00 and 0.25 eV in PBEsol. Its other charges were started only there, and on another site its levels may differ. Of the four sites that Te has, only three were calculated.", "F₂ is taken as no richer than at 1000 K and 1 bar, and all else is at 0 K.", "Only the nearest neighbours are listed, so longer bonds may be left out.", "The remaining notes are on the crystal's structure and ground state.", "Without spin–orbit coupling, a narrow gap in r²SCAN+rVV10 of a compound of Sb, Te, Hg or Tl can be too wide as well as too narrow.", "With spin–orbit coupling a gap in r²SCAN+rVV10 is usually too narrow, so it needn't be nearer the real one than the gap without."], "caution": "Some of these results are doubtful; see the notes after them.", "values": {"host_band_gap_eV": 1.04, "stable_charges": [1, 0], "transition_levels": [{"charges": "+1/0", "above_valence_band_eV": 1.02, "below_conduction_band_eV": 0.02, "kind": "shallow donor"}], "formation_energy_with_fermi_level_at_valence_band_top_eV": {"+1": 0.44, "0": 1.46}, "formation_energy_with_fermi_level_in_mid_gap_eV": 0.96, "growth_for_these_energies": {"favours_the_defect": "most", "chemical_potentials_from_elements_at_0_K_eV": {"F": -5.37, "Te": -1.81}, "in_equilibrium_with": ["solid BaTe from the Materials Project", "solid Sc₅Te₆ (structure by analogy)", "solid BaSc₂F₈ (structure by analogy)"]}}, "structure": {"cell": {"a": 13.349, "b": 4.284, "c": 15.595}, "sites": [["Ba", "4c", 0.2374, 0.25, 0.1718], ["Sc", "4c", 0.0561, 0.25, 0.3904], ["Sc", "4c", 0.0804, 0.25, 0.9035], ["Te", "4c", 0.0882, 0.25, 0.5738], ["Te", "4c", 0.297, 0.25, 0.8502], ["Te", "4c", 0.3781, 0.25, 0.5264], ["Te", "4c", 0.4716, 0.25, 0.2845]], "relaxed_in": "r²SCAN+rVV10", "starting_structure": "a calculated one from the Materials Project"}, "ground_state": {"method": "r²SCAN+rVV10", "program": "our DFT code", "energy_above_hull_meV_per_atom": 0, "magnetic_order": "none"}, "notes_on_the_results": {"notes": ["Aligned by the mean electrostatic potential, HSE06's valence-band top lies 0.18 eV below r²SCAN+rVV10's, and its conduction-band bottom 0.20 eV above r²SCAN+rVV10's, whose gap is 0.65 eV with the supercell's settings. These values leave out spin–orbit coupling, which narrows the ground state's gap by 0.22 eV. Unless it is said below, a deep level stays put while those edges move, so its depth changes by that edge's shift.", "The level (+1/0) is shallow: no deeper state of its electron was found by a search that began in PBEsol, and a hydrogen-like model with a calculated band mass of 0.5 free-electron masses binds it by roughly 0.021 eV.", "At a charge of +1, it has 2 Sc at 2.11 to 2.14 Å, where Te had 3 Sc at 2.89 to 2.93 Å and 2 Ba at 3.51 Å (of which 2 Ba are now 3.88 to 4.49 Å away and 1 Sc is now 3.64 Å away), and lies 0.9 Å off the site.", "At a charge of −1 the extra electrons spread widely from each of the search's usual starting structures that settled in PBEsol, whose conduction band lies too low. So four distorted starting structures were relaxed again at a k-point where that band lies 0.35 eV higher. None gave a settled structure with those electrons localised in the gap. A DX centre isn't ruled out.", "The remaining notes are on the crystal's structure and ground state.", "The ground state's band edges weren't searched for again with spin–orbit coupling, so its gap with that may be too wide."], "on_the_method": {"known_error": "Twenty donors' levels were 0.15 eV from measured ones on average, but the seven deeper than 0.1 eV were 0.4 off and the worst 1.4; formation energies were 0.5 eV off for Schottky and Frenkel pairs, nearly all in halides, and a like calculation of neutral oxygen vacancies was 0.8 eV off."}}, "run_times": {"this_property": ["Our DFT code, r²SCAN single point, 2 runs (28 atoms): 23 s (12 k-points) and 91 s (60 k-points) on 4 vCPUs (Intel Xeon).", "Our DFT code, r²SCAN single point with band energies (28 atoms, 24 k-points, bands at 63 k-points): 4 s on one H100 GPU.", "Our DFT code, r²SCAN single point with band energies (28 atoms, 24 k-points, bands at 4 k-points): 67 s on 4 vCPUs (Intel Xeon Platinum 8375C).", "Our DFT code, HSE06 single point with band energies (28 atoms, 10 k-points, bands at 1 k-point): 4.8 min on 32 vCPUs (AMD EPYC).", "Our DFT code, r²SCAN single point with band energies (28 atoms, 24 k-points, bands at 4 k-points): 16 s on 16 vCPUs (AMD EPYC).", "Our DFT code, r²SCAN DFPT Γ-point phonons, permittivity and Born charges with their ground state (28 atoms, 60 k-points, further k-points of its own for the field's response): 9.6 min on 16 vCPUs (AMD EPYC).", "pydefect, finite-size charge corrections, 11 runs: 2 to 4 s each on 4 vCPUs (Intel Xeon), summing to 36 s.", "Its runs, timed or not, include those on the perfect crystal, and any on an element, but not those behind its hull of competing phases."]}}